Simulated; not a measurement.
{"formula": "Sc2TaAl9", "space_group": "P4/mmm", "property": "plasma frequency and Fermi velocity", "method": {"name": "r²SCAN", "program": "The DFT code and BoltzTraP2 26.3.1", "known_error": "In our tests on 28 metals, its plasma frequencies missed the measured ones by 13% in the median and were mostly too high, most of all in the magnets Fe and FeSn, at 1.7 and 2.6 times the measured."}, "notes": ["BoltzTraP2 interpolated the bands from 1683 irreducible k-points. The sums over the Fermi surface are at 300 K, without spin–orbit coupling. The plasma frequency is Drude's, unscreened. All electrons are taken to have one mean free path λ, which isn't calculated. Correlations that make electrons heavier are left out."], "structure": {"cell": {"a": 4.049, "c": 12.123}, "sites": [["Sc", "2g", 0, 0, 0.3302], ["Ta", "1a", 0, 0, 0], ["Al", "1c", 0.5, 0.5, 0], ["Al", "2e", 0, 0.5, 0.5], ["Al", "2h", 0.5, 0.5, 0.3301], ["Al", "4i", 0, 0.5, 0.1615]], "relaxed_in": "r²SCAN", "starting_structure": "a calculated one from the Alexandria database"}, "values": {"plasma_frequency_eV": 5.43, "rms_fermi_velocity_1e5_m_per_s": 7.16, "resistivity_times_mean_free_path_1e-16_ohm_m2": 13.2, "lowest_plasma_frequency_eV": 5.42, "highest_plasma_frequency_eV": 5.47, "resistivity_times_mean_free_path_along_best_axis_1e-16_ohm_m2": 12.8, "resistivity_times_mean_free_path_along_worst_axis_1e-16_ohm_m2": 14.0}, "ground_state": {"method": "r²SCAN", "program": "dft", "energy_above_hull_meV_per_atom": 57, "magnetic_order": "none"}, "notes_on_the_results": {"notes": ["The plasma frequency is 5.42 eV in the ab plane and 5.47 along c, with a root mean square of 5.43. On their own k-mesh, these sums have 0.36 states per eV and atom at the Fermi level.", "The resistivity times λ is 12.8 × 10⁻¹⁶ Ω m² in the ab plane and 14.0 along c, with a harmonic mean of 13.2."]}, "run_times": {"this_property": ["r²SCAN single point with band energies (12 atoms, 256 k-points, bands at 50 k-points): 16 s on 4 vCPUs (AMD EPYC).", "r²SCAN single point with band energies, 8 runs (12 atoms, 256 k-points): from 8 s (bands at 115 k-points) to 34 s (bands at 1,683 k-points) on 16 vCPUs (AMD EPYC), summing to 1.8 min.", "BoltzTraP2, band interpolation and Boltzmann transport, 5 runs (12 atoms, 6 bands): from 8 s (50 irreducible k-points) to 23 s (1,683 irreducible k-points) on 4 vCPUs (Intel Xeon), summing to 59 s.", "Together these used 34 vCPU-minutes."]}}